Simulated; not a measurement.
{"formula": "Sr2FeO4", "space_group": "P2_1/c", "property": "refractive index and optical absorption", "method": {"name": "r²SCAN+U by independent particles, moved to HSE06's gap, without excitons, local fields, phonons or spin–orbit coupling", "program": "dft", "known_error": "We have no test on magnets, and in our tests on 54 other crystals with direct gaps over 1.2 eV, it missed the refractive index measured below the gap by 3% on average."}, "notes": ["The onsets share the error of HSE06's gap. In our tests on 44 magnetic insulators of 3d metals, HSE06 missed the measured gap, mostly an edge of absorption, by 0.7 eV on average, and was usually too wide.", "The remaining notes are on the crystal's structure and ground state.", "In our tests on oxides, the gap in r²SCAN with a U missed measured ones by 0.5 eV on average, and was about as often too wide as too narrow.", "r²SCAN+U can choose the wrong magnetic order, or give one to a crystal that really has none."], "caution": "Some of these results are doubtful; see the notes after them.", "structure": {"cell": {"a": 6.024, "b": 7.29, "c": 10.713, "beta": 117.36}, "sites": [["Sr", "4e", 0.0098, 0.0084, 0.3012], ["Sr", "4e", 0.3047, 0.6513, 0.5702], ["Fe", "4e", 0.351, 0.2204, 0.5852], ["O", "4e", 0.1293, 0.1728, 0.1294], ["O", "4e", 0.2771, 0.1537, 0.926], ["O", "4e", 0.2822, 0.5146, 0.0872], ["O", "4e", 0.3152, 0.7339, 0.8215]], "relaxed_in": "r²SCAN+U (U = 2.5 eV on Fe)", "starting_structure": "a guess, made by putting other elements into another crystal's structure, and relaxing or resizing it with learned potentials"}, "values": {"refractive_index_at_long_wavelengths": 2.01, "electronic_permittivity": 4.03, "refractive_index_at_589_nm": 2.16, "refractive_index_at_589_nm_by_polarisation": {"nearly perpendicular to the ab plane": 2.04, "along b": 2.18, "at 7° from a": 2.26}, "birefringence_at_long_wavelengths": 0.157, "birefringence_at_589_nm": 0.213, "abbe_number": null, "onset_of_direct_absorption_at_1_per_μm_eV": 2.45, "onset_above_band_gap_eV": 0.03, "onset_of_direct_absorption_at_10_per_μm_eV": 2.58, "direct_absorption_at_589_nm_per_μm": 0, "efficiency_of_an_ideal_solar_cell_0.5_μm_thick_by_direct_absorption_percent": 11.7}, "ground_state": {"method": "r²SCAN+U", "program": "dft", "energy_above_hull_meV_per_atom": 86, "magnetic_order": "antiferromagnetic"}, "notes_on_the_results": {"notes": ["Every transition is moved up by 1.30 eV, which makes the least direct gap 2.45 eV, as in HSE06. The band gap in HSE06 is 2.43 eV, and without phonons nothing is absorbed between the two.", "The transition across r²SCAN+U's least direct gap is weak: its Kane energy 2|p|²/m is 0.03 eV, as a mean over polarisations. That is summed over the 2 transitions within about 0.03 eV of the lowest. The first transition at that point whose mean Kane energy is 1 eV or more lies 2.80 eV higher.", "The polarisations' onsets lie close together: their spread, from where one reaches 1 per μm to where all do, is 0.05 eV.", "Up to 9 eV, the mean ε₂, smoothed by 0.1 eV, has 6 peaks, of which the lowest in energy and the most prominent are 2.1 at 2.7 eV, 1.5 at 3.7 eV, 4.4 at 5.3 eV and 3.9 at 8.4 eV.", "The mean index rises by 0.3791 from 656 to 486 nm, for an Abbe number of 3.1, which doesn't count, since the crystal absorbs at or near those wavelengths.", "Sunlight (AM1.5G) offers 7.1 mA/cm² above the band gap of 2.43 eV, of which a film 500 nm thick on a mirror, with no reflection at its front, absorbs 6.0. With only the radiative loss of a perfect absorber with that gap, a film's efficiency would be 11.7%. That is as uncertain as the absorption near the edge.", "The shift exceeds the gap that it corrects, so the strength of the absorption near the edge is uncertain. Where that absorption is strong, the index is uncertain too, even at long wavelengths. In a magnet one shift for all transitions is crude, and those within an ion's own shell, which colour many such crystals, are missing.", "The remaining notes are on the crystal's structure and ground state.", "The crystal lies 86 meV per atom above another structure of this formula, one from the Materials Project in space group I4/mmm."]}, "run_times": {"this_property": ["HSE06 single point with band energies (56 atoms, 8 k-points, bands at 4 k-points, spin-polarised): 2.2 min on 32 vCPUs (Intel Xeon).", "r²SCAN+U single point with independent-particle optics (56 atoms, 48 k-points, 534 bands, k·p interpolation between the k-points, spin-polarised): 5.0 min on 16 vCPUs (AMD EPYC).", "r²SCAN+U single point with independent-particle optics (56 atoms, 48 k-points, 1 k-point for the optics, 192 empty bands, spin-polarised): 3.5 min on 16 vCPUs (Intel Xeon).", "Together these used 3.4 vCPU-hours."]}}